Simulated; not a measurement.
{"formula": "Sb2Se2S", "space_group": "R3m", "property": "quasiparticle band gap", "method": {"name": "G₀W₀ from r²SCAN, without phonons or spin–orbit coupling, but for the values that name the coupling", "program": "dft", "known_error": "In our tests on 16 semiconductors with heavy atoms, none an oxide, G₀W₀ from r²SCAN missed the measured band gap by 0.2 eV on average without spin–orbit coupling, and by 0.13 with it."}, "notes": ["For the gap with spin–orbit coupling, each band edge is moved as the coupling moves it in r²SCAN.", "The DFT code gives the quasiparticle levels, and our own scripts extrapolate them in plane waves and k-points and interpolate them onto a denser mesh of k-points.", "Coordinates of k are in the reciprocal axes of the conventional cell."], "caution": "The crystal's structure or ground state is in some doubt; see the notes after the results.", "structure": {"cell": {"a": 3.983, "c": 28.615}, "sites": [["Sb", "3a", 0, 0, 0], ["Sb", "3a", 0, 0, 0.2004], ["Se", "3a", 0, 0, 0.388], ["Se", "3a", 0, 0, 0.5997], ["S", "3a", 0, 0, 0.8189]], "relaxed_in": "r²SCAN+rVV10", "starting_structure": "a calculated one from the Alexandria database"}, "values": {"band_gap_eV": 0.66, "gap_type": "direct", "valence_top_at": "Γ", "conduction_bottom_at": "Γ", "least_direct_gap_eV": 0.66, "numerical_error_eV": 0.06, "quasiparticle_weight_at_valence_top": 0.75, "quasiparticle_weight_at_conduction_bottom": 0.77, "gap_between_the_same_states_in_r²SCAN_eV": 0.53, "gap_between_the_same_states_with_bare_exchange_eV": 3.7, "band_gap_with_spin_orbit_eV": 0.54, "valence_top_with_spin_orbit_at": "near k = (0.01, 0.01, 0)", "conduction_bottom_with_spin_orbit_at": "near k = (0.01, 0.01, 0)", "least_direct_gap_with_spin_orbit_eV": 0.54}, "measured": ["Measured on Sb2Se2S (alloy, Pnma): band gap 1.25 eV (nanostructure, optical absorption)."], "ground_state": {"method": "r²SCAN+rVV10", "program": "dft", "energy_above_hull_meV_per_atom": 47, "band_gap_eV": 0.52, "band_gap_with_spin_orbit_eV": 0.39, "magnetic_order": "none"}, "notes_on_the_results": {"notes": ["G₀W₀ starts from r²SCAN without rVV10, whose gap on this structure is 0.53 eV.", "On 128 k-points, with the screening and the empty bands cut off at 100 eV, G₀W₀'s gap is an unconverged 0.61 eV. Extrapolating the mesh, from 50 and 128 points, changes that by −0.03 eV. Extrapolating the basis, by runs with harder PAW files and cutoffs of up to 400 eV on a coarser mesh, and by a remainder that is fitted to higher cutoffs in small cells, changes it by +0.08 eV. The numerical error is about ±0.06 eV, mostly from the basis.", "The remaining notes are on the crystal's structure and ground state.", "Another structure of this formula, one from OQMD in space group R-3m, lies 23 meV per atom below the crystal."]}, "run_times": {"this_property": ["G₀W₀@r²SCAN quasiparticle energies with their ground state, 4 runs (5 atoms): from 6 s (4 k-points, 332 bands, 100 eV screening cutoff) to 35 s (4 k-points, 1,288 bands, 260 eV screening cutoff) on 4 vCPUs (Intel Xeon), summing to 85 s.", "G₀W₀@r²SCAN quasiparticle energies with their ground state, 2 runs (5 atoms): 25 s (128 k-points, 332 bands, 100 eV screening cutoff) and 25 s (4 k-points, 2,421 bands, 400 eV screening cutoff) on 16 vCPUs (Intel Xeon).", "r²SCAN+rVV10 single point with band energies, 2 runs (5 atoms, 242 k-points): 8 s (bands at 2 k-points) and 9 s (bands at 24 k-points) on 4 vCPUs (Intel Xeon).", "r²SCAN single point, 2 runs (5 atoms): 6 s (100 k-points) and 9 s (392 k-points) on 4 vCPUs (AMD EPYC).", "r²SCAN single point with band energies, 2 runs (5 atoms, 242 k-points): 9 s (bands at 14 k-points) and 16 s (bands at 104 k-points) on 4 vCPUs (AMD EPYC).", "r²SCAN+SOC single point with band energies (5 atoms, 121 k-points, with a search for the band edges over many further k-points): 8 s on 16 vCPUs (AMD EPYC).", "r²SCAN single point with band energies (5 atoms, 242 k-points, bands at 2 k-points): 10 s on 4 vCPUs (Intel Xeon).", "Together these used 26 vCPU-minutes."]}}